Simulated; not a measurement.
{"series": "SiCl2N(C(CH3)(NCH(CH3)2))(CH(CH3)2)*, on the clean faces of conductors", "what_changes": "the face", "about": "These values are gathered from the members' own records, and the series may have further members that aren't given here. A pair of members is compared in the methods that have both. The methods disagree on it if two put it in opposite orders, each by more than any stated margin, and it's otherwise too close to tell if one is within that margin. Signs are counted likewise. A percentage is null where the mean size is within the margin. Agreement between methods doesn't show that they're right.", "quantities": [{"quantity": "the energy of 8 CH4(g) + 2 NH3(g) + SiH4(g) + 2 HCl(g) → SiCl2N(C(CH3)(NCH(CH3)2))(CH(CH3)2)* + 13.5 H2(g), in eV", "methods_and_checks": ["Plane-wave PAW DFT. rev-vdW-DF2 made the structures and vibrations, from starts that learned potentials proposed, and r²SCAN+rVV10, optB88-vdW and RPBE are single points on those structures. optB88-vdW is close kin to rev-vdW-DF2, so their agreement shows little, and RPBE has no dispersion, so it binds large fragments too weakly. A star marks what is adsorbed. Each fragment is alone in its cell on a clean face, where a film that grows is crowded and rough. Energies are electronic, with no zero-point energy unless they say so. Against 9 binding energies of H, O and small molecules on Ru, Rh and Ir, derived from measurements, the mean absolute error was 0.33 eV (29% of the mean size) in rev-vdW-DF2, 0.49 (43%) in r²SCAN+rVV10, 0.33 (29%) in optB88-vdW and 0.29 (25%) in RPBE. In rev-vdW-DF2, all of them were too strong. RPBE's error is mostly that of NH₃ and two alkanes, which it binds too weakly or not at all. In rev-vdW-DF2, 7 differences between them of over 0.2 eV (0.61 on average) were 25% off, and 100% had the right sign. So rev-vdW-DF2 missed our pass mark (0.2 eV and 25%, with differences under 50% off and 85% right in sign). Trends between faces are barely tested. No measured case had a halogen, a precursor or a large ligand, or was on Mo or a compound."], "members": [{"member": "CoSi(100)", "rev-vdW-DF2": 2.19, "r²SCAN+rVV10": 2.83, "optB88-vdW": 1.94, "RPBE": 6.78}, {"member": "CoSi₂(110)", "rev-vdW-DF2": 3.05, "r²SCAN+rVV10": 3.55, "optB88-vdW": 2.85, "RPBE": 7.55}, {"member": "CoSi₂(111)", "rev-vdW-DF2": 2.72, "r²SCAN+rVV10": 3.31, "optB88-vdW": 2.5, "RPBE": 6.97}, {"member": "NiSi(010)", "rev-vdW-DF2": 2.39, "r²SCAN+rVV10": 2.86, "optB88-vdW": 2.16, "RPBE": 7.14}, {"member": "NiSi(111)", "rev-vdW-DF2": 2.56, "r²SCAN+rVV10": 3.23, "optB88-vdW": 2.3, "RPBE": 6.87}, {"member": "NiSi₂(111)", "rev-vdW-DF2": 3.53, "r²SCAN+rVV10": 4.24, "optB88-vdW": 3.19, "RPBE": 7.6}, {"member": "δ-Ni₂Si(100)", "rev-vdW-DF2": 2.23, "r²SCAN+rVV10": 2.76, "optB88-vdW": 2.0, "RPBE": 6.61}], "agreement": {"margin": 0.05, "all methods but RPBE": {"on_each_member's_sign": {"agree": 7, "disagree": 0}, "on_each_pair's_order": {"agree": 19, "disagree": 1, "too_close_to_tell": 1}}, "all methods": {"on_each_member's_sign": {"agree": 7, "disagree": 0}, "on_each_pair's_order": {"agree": 16, "disagree": 3, "too_close_to_tell": 2}}, "r²SCAN+rVV10 against rev-vdW-DF2": {"on_each_member's_sign": {"agree": 7, "disagree": 0}, "on_each_pair's_order": {"agree": 19, "disagree": 0, "too_close_to_tell": 2}, "mean_difference": 0.587, "mean_absolute_difference_as_percent_of_the_mean_size": 22.0, "mean_absolute_difference_in_changes_between_members_as_percent_of_their_mean_size": 19.5}, "optB88-vdW against rev-vdW-DF2": {"on_each_member's_sign": {"agree": 7, "disagree": 0}, "on_each_pair's_order": {"agree": 20, "disagree": 0, "too_close_to_tell": 1}, "mean_difference": -0.247, "mean_absolute_difference_as_percent_of_the_mean_size": 9.3, "mean_absolute_difference_in_changes_between_members_as_percent_of_their_mean_size": 8.7}, "RPBE against rev-vdW-DF2": {"on_each_member's_sign": {"agree": 7, "disagree": 0}, "on_each_pair's_order": {"agree": 17, "disagree": 2, "too_close_to_tell": 2}, "mean_difference": 4.41, "mean_absolute_difference_as_percent_of_the_mean_size": 165.2, "mean_absolute_difference_in_changes_between_members_as_percent_of_their_mean_size": 48.6}}}]}